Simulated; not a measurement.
{"formula": "BaHfS3", "space_group": "Pnma", "property": "dielectric response", "method": {"name": "r²SCAN perturbation theory, at 0 K", "program": "dft"}, "notes": ["In our tests on crystals that have gaps under 1.5 eV and no Pb or Bi, the electronic permittivity was up to 40% off.", "The indices and the reflectance, at normal incidence, hold well below the gap and above the vibrations, and the polarisability is by Clausius and Mossotti's relation. A single permittivity is a mean over directions, and the single index and the reflectance follow from the mean electronic permittivity. The principal indices are listed lowest first, and the birefringence is their spread.", "Tensors have x along a and y in the plane of a and b, and a Born tensor is that of the atom at its site's listed position, with a row for each direction of the field. An element's sites are numbered in the structure's order.", "The listed frequencies are harmonic, at Γ and transverse, with each degenerate set given once. Stability away from Γ wasn't calculated.", "The values leave out spin–orbit coupling.", "The remaining notes are on the crystal's structure and ground state.", "A crystal with this formula and space group has been made, but this one began from another, predicted structure, and needn't have the same arrangement of atoms.", "The gap in r²SCAN is typically 20 to 30% too narrow, by our tests."], "caution": "Some of these results are doubtful; see the notes after them.", "values": {"static_permittivity": 21.2, "electronic_permittivity": 6.27, "ionic_permittivity": 14.9, "refractive_index": 2.5, "principal_refractive_indices": [2.429, 2.43, 2.649], "birefringence": 0.221, "reflectance_below_the_gap": 0.184, "electronic_polarisability_Å3_per_formula_unit": 18.6, "static_permittivity_tensor": [[15.4, 0, 0], [0, 34.7, 0], [0, 0, 13.4]], "electronic_permittivity_tensor": [[5.91, 0, 0], [0, 7.02, 0], [0, 0, 5.9]], "born_charges_e": [{"site": "Ba", "mean": 2.86, "tensor": [[3.14, 0, -0.19], [0, 2.28, 0], [0.51, 0, 3.15]]}, {"site": "Hf", "mean": 4.84, "tensor": [[3.84, 0, 0.89], [0, 6.73, 0], [0.9, 0, 3.96]]}, {"site": "S1", "mean": -2.47, "tensor": [[-2.47, 0, -0.48], [0, -1.83, 0], [-0.56, 0, -3.1]]}, {"site": "S2", "mean": -2.67, "tensor": [[-2.24, 0, -0.7], [0, -3.94, 0], [-0.53, 0, -1.84]]}, {"site": "S3", "mean": -2.56, "tensor": [[-2.27, 0, -0.39], [0, -3.24, 0], [-0.4, 0, -2.17]]}], "infrared_active_frequencies_cm-1": [46, 63, 70, 82, 85, 93, 108, 147, 169, 173, 188, 195, 206, 241, 241, 252, 263, 267, 302, 324, 342, 350], "permittivity_that_each_adds": [0.03, 2.22, 0.1, 1.13, 0.0, 0.36, 0.71, 6.92, 0.29, 0.0, 0.03, 1.49, 0.02, 0.05, 0.39, 0.77, 0.06, 0.04, 0.21, 0.0, 0.05, 0.02], "other_optical_frequencies_cm-1": [41, 53, 54, 56, 58, 63, 63, 78, 80, 95, 98, 106, 115, 126, 146, 162, 170, 177, 178, 182, 203, 210, 212, 217, 242, 244, 244, 254, 256, 282, 293, 299, 311, 347, 360], "highest_polar_longitudinal_frequency_cm-1": 360}, "structure": {"cell": {"a": 8.785, "b": 3.864, "c": 14.423}, "sites": [["Ba", "4c", 0.0638, 0.25, 0.1751], ["Hf", "4c", 0.3364, 0.25, 0.9418], ["S", "4c", 0.2185, 0.25, 0.7897], ["S", "4c", 0.3269, 0.25, 0.5049], ["S", "4c", 0.4793, 0.25, 0.1022]], "relaxed_in": "r²SCAN", "starting_structure": "a calculated one from the Materials Project"}, "ground_state": {"method": "r²SCAN", "program": "dft", "energy_above_hull_meV_per_atom": 0, "magnetic_order": "none"}, "notes_on_the_results": {"notes": ["The k-mesh may be coarse for the vibrations. It wasn't refined further, since a small error in their forces would change the static permittivity by under 4%.", "The least direct gap is only 1.18 eV in r²SCAN, whose gaps are usually too narrow, so the electronic permittivity and the figures that grow with it may be too large. In our tests r²SCAN's ε∞ was 7% above measurement in GaAs, but 29% in Cu₂O, whose band edge has d states.", "Of the 14.9 that the ions add to the mean permittivity, 6.92 comes from the vibration at 147 cm⁻¹ (kinetic energy 77% S and 13% Ba), 2.22 from that at 63 cm⁻¹ (49% Ba and 47% Hf) and 1.49 from that at 195 cm⁻¹ (81% S and 15% Hf). The polar vibrations' mean frequency, weighted by what each adds and taken over inverse squares, is 110 cm⁻¹.", "The lowest optical vibration's kinetic energy is 85% Hf and 12% S, and the highest one's 90% S.", "The structure's symmetry forbids piezoelectricity."], "on_the_method": {"known_error": "In our tests against measurements, in r²SCAN, electronic permittivities over 5, in transition metals' compounds, were typically 16% too high (12 crystals), and static ones from 20 to 40 were 16% off (20, mostly measured at room temperature)."}}, "run_times": {"this_property": ["r²SCAN DFPT Γ-point phonons, permittivity and Born charges with their ground state (20 atoms, 48 k-points, further k-points of its own for the field's response): 4.1 min on 16 vCPUs (Intel Xeon)."]}}